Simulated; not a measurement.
{"formula": "Pd4GaSn2", "space_group": "P1", "property": "orbital make-up of the electronic states", "method": {"name": "r²SCAN, with Löwdin's projections of the states", "program": "our DFT code", "known_error": "In our tests on 61 crystals, our DFT code and VASP agreed within 0.05 eV on a centre and 1 point on a share nine times in ten, but another choice of orbitals often changes a share by 10 to 60% of itself, and typically moves a centre by 0.1 eV, or by 0.3 for an early metal's d and 0.7 for a metal's p."}, "notes": ["Our DFT code projects the states on free atoms' orbitals, made orthogonal by Löwdin's method, and our own script averages over energy, so counts and shares are approximate.", "A shell's centre is the mean energy of the middle 80% of its filled states, over all its element's atoms, and its marks are the means around their 10% and 90% points. Its count includes its share of the bonds, so a formally empty shell has one too.", "Energies are from the Fermi level, and states are counted down to −12 eV, or −17 for Ga 4s, Ga 4p, Sn 5s and Sn 5p. A shell may have gaps between its marks, so its centre is a mean and needn't be a level. Weight in a distant band can pull a mark far out, and the centre too.", "Densities of states are of both spins, and are converged to about 5%, except beside narrow peaks and in dips. Those at the Fermi level are averaged over about 0.1 eV, so beside a steep edge they take in its tail.", "The rest of the states lies in shells that aren't named, such as most elements' outer s, or in no orbital, as between the atoms. Most metals' empty p shells aren't projected on, so their neighbours' counts and shares take in part of that weight.", "These states are calculated without spin–orbit coupling, which would split Sn 5p."], "caution": "The crystal's structure or ground state is in some doubt; see the notes after the results.", "values": {"filled_shells": {"Pd 4d": {"electrons_per_atom": 9.3, "centre_eV": -3.37, "lower_mark_eV": -5.1, "upper_mark_eV": -1.9}, "Ga 4s": {"electrons_per_atom": 1.2, "centre_eV": -7.01, "lower_mark_eV": -9.0, "upper_mark_eV": -1.7}, "Ga 4p": {"electrons_per_atom": 2.1, "centre_eV": -3.81, "lower_mark_eV": -7.2, "upper_mark_eV": -0.8}, "Sn 5s": {"electrons_per_atom": 1.4, "centre_eV": -7.86, "lower_mark_eV": -10.2, "upper_mark_eV": -1.9}, "Sn 5p": {"electrons_per_atom": 2.5, "centre_eV": -3.85, "lower_mark_eV": -7.3, "upper_mark_eV": -0.8}}, "states_at_the_fermi_level_per_eV_per_atom": 0.29, "mean_states_per_eV_per_atom_in_ranges_from_the_fermi_level": {"−1.5 to 0 eV": 0.39, "−0.3 to 0 eV": 0.28, "0 to 0.3 eV": 0.31, "0 to 1.5 eV": 0.33}, "shares_at_the_fermi_level_percent": {"Pd 4d": 36, "Sn 5p": 33, "Ga 4p": 11, "Sn 5s": 8, "Ga 4s": 4, "the rest": 9}, "states_at_the_fermi_level_per_eV_per_atom_of_its_element": {"Pd 4d": 0.18, "Ga 4s": 0.076, "Ga 4p": 0.23, "Sn 5s": 0.077, "Sn 5p": 0.33}}, "structure": {"cell": {"a": 5.761, "b": 6.944, "c": 7.135, "alpha": 107.21, "beta": 102.56, "gamma": 109.26}, "sites": [["Pd", "1a", 0, 0, 0], ["Pd", "1a", 0.115, 0.7571, 0.4277], ["Pd", "1a", 0.3719, 0.5979, 0.7351], ["Pd", "1a", 0.4043, 0.1898, 0.4245], ["Pd", "1a", 0.5331, 0.6212, 0.3769], ["Pd", "1a", 0.6028, 0.2167, 0.0818], ["Pd", "1a", 0.8217, 0.0392, 0.3755], ["Pd", "1a", 1.0575, 0.447, 0.9809], ["Ga", "1a", 0.3458, 0.8551, 0.1173], ["Ga", "1a", 1.0873, 0.3564, 0.3098], ["Sn", "1a", 0.2194, 0.1709, 0.7434], ["Sn", "1a", 0.6276, 0.0036, 0.6942], ["Sn", "1a", 0.725, 0.6382, 0.0734], ["Sn", "1a", 0.8616, 0.5506, 0.6462]], "relaxed_in": "r²SCAN", "starting_structure": "a calculated one from the Alexandria database"}, "ground_state": {"method": "r²SCAN", "program": "our DFT code", "energy_above_hull_meV_per_atom": 86, "magnetic_order": "none"}, "notes_on_the_results": {"notes": ["Within 1.5 eV of the Fermi level the density of states, per eV and atom and averaged over about 0.1 eV, is highest (0.59) at the lower end of that range. Within 1.5 eV of the Fermi level it is lowest (0.27) at −0.20 eV.", "The remaining notes are on the crystal's structure and ground state.", "The crystal's relaxation moved far from the starting structure."]}, "run_times": {"this_property": ["Our DFT code, r²SCAN single point with density of states (14 atoms, 252 k-points, 1,573-point k-mesh for the density of states): 3.5 min on 16 vCPUs (AMD EPYC)."]}}